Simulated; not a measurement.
{"formula": "LaAgZnAs2", "space_group": "P3m1", "property": "spin–orbit splittings at the band edges", "method": {"name": "r²SCAN with spin–orbit coupling", "program": "dft", "known_error": "In our tests on 11 semiconductors with no atom heavier than tellurium, r²SCAN's split-off energies were typically 5% under the measured ones (in Carrier and Wei, arXiv:cond-mat/0403409), while its gaps are usually too narrow, and its spin splittings have had only one test against measurement (Sakano et al., arXiv:1205.3005)."}, "notes": ["The bands, and so the gap, were made self-consistent with spin–orbit coupling, with no atom moved.", "Coordinates of k are in the reciprocal axes of the conventional cell."], "structure": {"cell": {"a": 4.334, "c": 7.013}, "sites": [["La", "1a", 0, 0, 0], ["Ag", "1b", "1/3", "2/3", 0.3516], ["Zn", "1c", "2/3", "1/3", 0.6082], ["As", "1b", "1/3", "2/3", 0.7359], ["As", "1c", "2/3", "1/3", 0.2401]], "relaxed_in": "r²SCAN", "starting_structure": "a calculated one from the Materials Project"}, "values": {"r²SCAN_gap_without_the_coupling_eV": 0.56, "r²SCAN_gap_with_the_coupling_eV": 0.5, "valence_top_at": "Γ", "conduction_bottom_at": "near k = (0.01, 0, 0)", "valence_spin_splitting_meV": 0, "valence_spin_splitting_coefficient_α_eV_Å": 0.1, "conduction_spin_splitting_meV": 7, "conduction_spin_splitting_coefficient_α_eV_Å": 0.43}, "ground_state": {"method": "r²SCAN", "program": "dft", "energy_above_hull_meV_per_atom": 23, "magnetic_order": "none"}, "notes_on_the_results": {"notes": ["Without the coupling, neither edge is a threefold level that lies clear of the other bands, so no split-off energy is given.", "Spins at the valence edge: the band's two branches lie within 1 meV of each other. Near Γ they part by 2αk, with a linear coefficient α of 0.10 eV Å along [0 0 1] and next to nothing across it. The two branches carry next to no spin.", "Spins at the conduction edge: the band's two branches lie 7.4 meV apart. The edge lies 0.009 Å⁻¹ from Γ, where time reversal makes them meet, and 2.1 meV lower than the band there. Near Γ they part by 2αk, with a linear coefficient α of 0.43 eV Å across [0 0 1] and next to nothing along it. The spins circle round the point at right angles to k, in Rashba's pattern. Their component along any one axis makes up at most 50% of their squared length, with each direction of k weighted by its splitting squared. Rashba's pattern makes up 100% of the spins' squared length, with the same weights.", "The remaining notes are on the crystal's structure and ground state.", "At its size, the gap in r²SCAN is typically 20 to 40% too narrow, by our tests, and can be under half the real one."]}, "run_times": {"this_property": ["r²SCAN+SOC single point with band energies (5 atoms, 144 k-points, with a search for the band edges over many further k-points): 18 s on 16 vCPUs (AMD EPYC)."]}}